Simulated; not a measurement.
{"formula": "BaLu2F8", "space_group": "C2/m", "property": "effective masses", "method": {"name": "r²SCAN without spin–orbit coupling or phonons, as the bare bands' conductivity masses, averaged over each edge's carriers at 300 K", "program": "The DFT code and BoltzTraP2 26.3.1", "known_error": "We have no test on bands as narrow as its holes', whose masses depend strongly on the functional, and whose real carriers often hop as small polarons, while in our tests the electrons' masses of 12 semiconductors were 8% off HSE06's."}, "notes": ["A carrier's mass is the harmonic mean over directions.", "The distance to the next band is the least at one k-point, among the states within 0.1 eV of the edge.", "Spin–orbit coupling on its heavy atoms can change the masses markedly.", "r²SCAN puts lutetium's filled 4f level too high, so it may form the valence top here or mix into it, where a real crystal's doesn't.", "Coordinates of k are in the reciprocal axes of the conventional cell.", "The remaining notes are on the crystal's structure and ground state.", "r²SCAN puts Lu's filled 4f levels above fluorine's 2p band, so a fluoride's gap can be too narrow in r²SCAN. In our tests two Lu fluorides' gaps lay 1.2 to 1.3 eV under those with Y in place of Lu, against 0.2 to 0.3 in HSE06.", "The gap of a halide in r²SCAN is typically 25 to 35% too narrow, by our tests."], "values": {"electron_mass_mₑ": 0.68, "electron_masses_by_direction_mₑ": {"at 28° from the normal to the ab plane": 0.64, "along [10−1]": 0.68, "along b": 0.72}, "electron_density_of_states_mass_mₑ": 0.66, "effective_density_of_conduction_states_at_300_K_per_cm3": 1.3e+19, "conduction_bottom_at": "Γ", "distance_to_the_next_conduction_band_eV": 0.77, "hole_mass_mₑ": 5.7, "hole_masses_by_direction_mₑ": {"at 8° from [10−1]": 3.2, "along b": 7.0, "at 21° from the normal to the ab plane": 14}, "hole_density_of_states_mass_mₑ": 5.6, "effective_density_of_valence_states_at_300_K_per_cm3": 3.3e+20, "valence_top_at": "zone-boundary point k = (0, 1, 0)", "distance_to_the_next_valence_band_eV": 0.07}, "structure": {"cell": {"a": 6.879, "b": 10.368, "c": 4.218, "beta": 99.39}, "sites": [["Ba", "2a", 0, 0, 0], ["Lu", "4h", 0, 0.3243, 0.5], ["F", "4g", 0, 0.2621, 0], ["F", "4i", 0.3949, 0, 0.2253], ["F", "8j", 0.1877, 0.1408, 0.5612]], "relaxed_in": "r²SCAN", "starting_structure": "a calculated one, made by putting other elements into a structure from the Materials Project or the Crystallography Open Database and relaxing it with the learned potential PET-OMat"}, "ground_state": {"method": "r²SCAN", "program": "dft", "energy_above_hull_meV_per_atom": 0, "magnetic_order": "none"}, "run_times": {"this_property": ["r²SCAN single point with band energies (11 atoms, 72 k-points, bands at 109 k-points): 32 s on 4 vCPUs (Intel Xeon).", "r²SCAN single point with band energies, 4 runs (11 atoms, 72 k-points): from 11 s (bands at 295 k-points) to 35 s (bands at 320 k-points) on 16 vCPUs (Intel Xeon), summing to 81 s.", "BoltzTraP2, band interpolation and Boltzmann transport (11 atoms, 11 bands, 495 irreducible k-points): 13 s on 4 vCPUs (AMD EPYC).", "Together these used 25 vCPU-minutes."]}}